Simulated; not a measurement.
{"formula": "Sr2MgIrGa2", "space_group": "Ibam", "property": "orbital make-up of the electronic states", "method": {"name": "r²SCAN, with Löwdin's projections of the states", "program": "our DFT code", "known_error": "In our tests on 61 crystals, our DFT code and VASP agreed within 0.05 eV on a centre and 1 point on a share nine times in ten, but another choice of orbitals often changes a share by 10 to 60% of itself, and typically moves a centre by 0.1 eV, or by 0.3 for an early metal's d and 0.7 for a metal's p."}, "notes": ["Our DFT code projects the states on free atoms' orbitals, made orthogonal by Löwdin's method, and our own script averages over energy, so counts and shares are approximate.", "A shell's centre is the mean energy of the middle 80% of its filled states, over all its element's atoms, and its marks are the means around their 10% and 90% points. Its count includes its share of the bonds, so a formally empty shell has one too.", "Energies are from the Fermi level, and states are counted down to −12 eV, or −17 for Ga 4s and Ga 4p. A shell may have gaps between its marks, so its centre is a mean and needn't be a level. Weight in a distant band can pull a mark far out, and the centre too.", "Densities of states are of both spins, and are converged to about 5%, except beside narrow peaks and in dips. Those at the Fermi level are averaged over about 0.1 eV, so beside a steep edge they take in its tail.", "The rest of the states lies in shells that aren't named, such as most elements' outer s, or in no orbital, as between the atoms. Most metals' empty p shells aren't projected on, so their neighbours' counts and shares take in part of that weight.", "The empty d shell of Sr is projected on for the shares, and not for the counts.", "The d shell of Sr is wide enough to take in part of the neighbours' states, so its weight at the Fermi level can be too high.", "These states are calculated without spin–orbit coupling, which would split Ir 5d."], "values": {"filled_shells": {"Ir 5d": {"electrons_per_atom": 8.2, "centre_eV": -2.52, "lower_mark_eV": -4.3, "upper_mark_eV": -1.1}, "Ga 4s": {"electrons_per_atom": 1.5, "centre_eV": -6.4, "lower_mark_eV": -7.9, "upper_mark_eV": -2.5}, "Ga 4p": {"electrons_per_atom": 3.0, "centre_eV": -2.07, "lower_mark_eV": -4.1, "upper_mark_eV": -0.3}}, "states_at_the_fermi_level_per_eV_per_atom": 0.55, "mean_states_per_eV_per_atom_in_ranges_from_the_fermi_level": {"−1.5 to 0 eV": 0.5, "−0.3 to 0 eV": 0.65, "0 to 0.3 eV": 0.48, "0 to 1.5 eV": 0.6}, "shares_at_the_fermi_level_percent": {"Ga 4p": 36, "Sr 4d": 34, "Ir 5d": 17, "Ga 4s": 1, "the rest": 12}, "states_at_the_fermi_level_per_eV_per_atom_of_its_element": {"Sr 4d": 0.55, "Ir 5d": 0.56, "Ga 4s": 0.021, "Ga 4p": 0.6}}, "structure": {"cell": {"a": 6.272, "b": 15.36, "c": 6.263}, "sites": [["Sr", "8j", 0.247, 0.1637, 0], ["Mg", "4a", 0, 0, 0.25], ["Ir", "4b", 0.5, 0, 0.25], ["Ga", "8j", 0.219, 0.4062, 0]], "relaxed_in": "r²SCAN", "starting_structure": "a calculated one from the Alexandria database"}, "ground_state": {"method": "r²SCAN", "program": "our DFT code", "energy_above_hull_meV_per_atom": 71, "magnetic_order": "none"}, "notes_on_the_results": {"notes": ["Within 1.5 eV of the Fermi level the density of states, per eV and atom and averaged over about 0.1 eV, is highest (0.87) at −1.45 eV. Within 1.5 eV of the Fermi level it is lowest (0.12) at −0.80 eV."]}, "run_times": {"this_property": ["Our DFT code, r²SCAN single point with density of states, 2 runs (12 atoms, 6×6×6 k-mesh, 12×12×12 k-mesh for the density of states): 46 to 67 s each on 16 vCPUs.", "Of these, the runs added for the analysis of the shells (methods run: r²SCAN) used 12 vCPU-minutes.", "Of these, the runs added for the analysis of the Fermi level (methods run: r²SCAN) used 18 vCPU-minutes.", "A calculation may also rest on runs that weren't added for it."]}}